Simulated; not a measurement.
{"formula": "CsPbBr3", "space_group": "Pnma", "property": "Seebeck coefficient against doping and temperature", "of": {"carriers": "holes"}, "method": {"name": "Boltzmann equation at a constant relaxation time, on r²SCAN's bands with spin–orbit coupling and without rVV10", "program": "The DFT code and BoltzTraP2 26.3.1", "known_error": "In our only tests with gaps over 1 eV in r²SCAN, on three oxides and TiCoSb, whose gaps reach 2.2 eV, it fell short of all 14 measured coefficients, typically by a third. Our checks add no k-points between the lines that a note describes, so a value can occasionally be off by several times what they show, above all where many bands cross near an edge, as in a supercell."}, "notes": ["Each mass is that of one parabolic band with as many holes and the same conductivity or Seebeck coefficient.", "The values without an axis are for grains of all orientations side by side.", "While one sign of carrier conducts, the coefficient depends on how the relaxation time changes with energy, and not on its length. The second set of values has scattering in proportion to the density of states, which in doped crystals missed measurements by more, nearly always falling short, and sometimes had the wrong sign.", "The highest power factor is sought among the dopings of 10¹⁷ to 10²¹ per cm³ that give the coefficient the carriers' own sign, and leave the Fermi level within 0.5 eV of the gap.", "Doping only moves the Fermi level in the static crystal's bands, which is crude at 10²¹ per cm³. Phonon drag and polarons are left out, and whether the crystal can be so doped or so heated isn't calculated.", "The remaining notes are on the crystal's structure and ground state.", "Without spin–orbit coupling, the gap in r²SCAN+rVV10 of a halide of Tl or Pb is typically about 10% too narrow.", "With spin–orbit coupling a gap in r²SCAN+rVV10 is usually too narrow, so it needn't be nearer the real one than the gap without."], "structure": {"cell": {"a": 9.678, "b": 4.562, "c": 16.691}, "sites": [["Cs", "4c", 0.088, 0.25, 0.171], ["Pb", "4c", 0.3379, 0.25, 0.9375], ["Br", "4c", 0.1969, 0.25, 0.7873], ["Br", "4c", 0.3373, 0.25, 0.5011], ["Br", "4c", 0.4684, 0.25, 0.1151]], "relaxed_in": "r²SCAN+rVV10", "starting_structure": "a calculated one from the Materials Project"}, "values": {"net_doping_per_cm3": [1e+18, 1e+19, 1e+20, 1e+21], "seebeck_coefficient_microvolt_per_K": {"300 K": [657, 459, 269, 109], "600 K": [744, 545, 348, 156], "900 K": [776, 578, 380, 182]}, "seebeck_coefficient_with_scattering_by_density_of_states_microvolt_per_K": {"300 K": [570, 372, 183, 60], "600 K": [698, 500, 306, 144], "900 K": [765, 567, 370, 189]}, "seebeck_coefficient_by_axis_microvolt_per_K": {"a": {"300 K": [657, 460, 268, 105], "600 K": [747, 549, 352, 163], "900 K": [782, 584, 386, 189]}, "b": {"300 K": [656, 459, 268, 107], "600 K": [739, 540, 343, 150], "900 K": [773, 574, 376, 178]}, "c": {"300 K": [658, 460, 271, 116], "600 K": [745, 547, 350, 157], "900 K": [774, 576, 377, 178]}}, "conductivity_over_relaxation_time_1e18_per_ohm_m_s": {"300 K": [0.012, 0.11, 1.1, 8.4], "600 K": [0.0078, 0.078, 0.76, 6.6], "900 K": [0.0062, 0.062, 0.62, 5.6]}, "conductivity_over_relaxation_time_by_axis_1e18_per_ohm_m_s": {"a": {"300 K": [0.011, 0.11, 1.1, 8.1], "600 K": [0.0077, 0.077, 0.76, 6.6], "900 K": [0.0063, 0.063, 0.63, 5.8]}, "b": {"300 K": [0.014, 0.14, 1.3, 9.8], "600 K": [0.009, 0.09, 0.88, 7.5], "900 K": [0.007, 0.07, 0.7, 6.2]}, "c": {"300 K": [0.0096, 0.096, 0.91, 7.2], "600 K": [0.0066, 0.066, 0.65, 5.7], "900 K": [0.0053, 0.053, 0.52, 4.8]}}, "fermi_level_below_the_valence_band_top_eV": {"300 K": [-0.13, -0.07, -0.01, 0.07], "600 K": [-0.33, -0.21, -0.09, 0.04], "900 K": [-0.55, -0.37, -0.19, 0.01]}, "conductivity_mass_in_electron_masses": {"300 K": [2.4, 2.5, 2.6, 3.4], "600 K": [3.6, 3.6, 3.7, 4.3], "900 K": [4.5, 4.5, 4.6, 5.1]}, "seebeck_mass_in_electron_masses": {"300 K": [3.6, 3.6, 3.7, 4.0], "600 K": [3.5, 3.5, 3.5, 3.2], "900 K": [3.0, 3.0, 3.0, 2.7]}, "highest_power_factor_over_relaxation_time_1e10_W_per_m_K2_s": {"300 K": 11, "600 K": 17, "900 K": 19}, "doping_at_that_power_factor_per_cm3": {"300 K": 5e+20, "600 K": 7e+20, "900 K": 9e+20}, "seebeck_coefficient_at_that_power_factor_microvolt_per_K": {"300 K": 151, "600 K": 184, "900 K": 189}, "gap_of_these_bands_eV": 2.76}, "ground_state": {"method": "r²SCAN+rVV10", "program": "dft", "energy_above_hull_meV_per_atom": 0, "magnetic_order": "none"}, "notes_on_the_results": {"notes": ["The bands have a gap of 2.76 eV, against a gap of 3.28 eV without spin–orbit coupling.", "The sums count the calculated bands' states within 1.2 eV of the band edges, with BoltzTraP2's limit on the Fermi function's argument (fd._FD_XMAX) set to 60. For the second set, our script finds the mean squared velocity at each energy in bins of 0.005 meV, on up to eight randomly shifted k-meshes.", "BoltzTraP2 interpolated the bands from 648 k-points that symmetry leaves distinct, and misses further points near the edges by about 1 meV. The crystal's lattice planes lie up to 16.7 Å apart, so each k-point near a band edge was put on a line of 16 across the zone, at right angles to those planes. As a check, the sums were repeated with lines of half as many, and with a Fourier series that is smoother from one line to the next, each time with other random shifts. That changes the given tables of Seebeck coefficients and conductivities by 3% or less, with a coefficient's size taken as at least 86 μV/K and at most 500.", "The remaining notes are on the crystal's structure and ground state.", "Another structure of this formula, a measured one (COD 4510745) in space group Pnma too but with its atoms arranged differently, lies 14 meV per atom above the crystal."]}, "run_times": {"this_property": ["r²SCAN single point (20 atoms, 16 k-points): 17 s on 4 vCPUs (AMD EPYC).", "r²SCAN single point (20 atoms, 60 k-points): 11 s on 16 vCPUs (AMD EPYC).", "r²SCAN single point with band energies, 4 runs (20 atoms, 16 k-points): from 10 s (bands at 16 k-points) to 13 s (bands at 32 k-points) on 16 vCPUs (AMD EPYC), summing to 48 s.", "r²SCAN+SOC single point with band energies, 3 runs (20 atoms, 16 k-points): from 22 s (bands at 18 k-points) to 2.2 min (bands at 99 k-points) on 16 vCPUs, summing to 4.1 min.", "r²SCAN+SOC single point with band energies, 3 runs (20 atoms, 16 k-points, bands at 156 k-points): 2.0 to 6.0 min each on 16 vCPUs (Intel Xeon), summing to 13 min.", "BoltzTraP2, band interpolation and Boltzmann transport, 3 runs (20 atoms, 19 bands): from 12 s (343 irreducible k-points) to 26 s (648 irreducible k-points) on 4 vCPUs (AMD EPYC), summing to 59 s.", "Together these used 4.8 vCPU-hours."]}}